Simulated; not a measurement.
{"formula": "Ca2Mn2C3", "space_group": "C2/m", "property": "band gap", "method": {"name": "HSE06, without phonons or spin–orbit coupling", "program": "dft", "known_error": "In our tests HSE06 closed several narrow gaps, of up to 0.3 eV, and an optical one of 0.75 eV. A zero can also be false where the real crystal has a lower symmetry."}, "notes": ["The remaining notes are on the crystal's structure and ground state.", "r²SCAN can give a metal moments that are too large, or that the real one lacks, and can choose the wrong order."], "values": {"band_gap_eV": 0.0}, "structure": {"cell": {"a": 10.203, "b": 3.454, "c": 6.326, "beta": 124.11}, "sites": [["Ca", "4i", 0.4287, 0, 0.6643], ["Mn", "4i", 0.1991, 0, 0.0815], ["C", "2a", 0, 0, 0], ["C", "4i", 0.2057, 0, 0.7774]], "relaxed_in": "r²SCAN", "starting_structure": "a calculated one from the Alexandria database"}, "ground_state": {"method": "r²SCAN", "program": "dft", "energy_above_hull_meV_per_atom": 109, "band_gap_eV": 0.0, "magnetic_order": "antiferromagnetic"}, "run_times": {"this_property": ["HSE06 single point with band energies (14 atoms, 108 k-points, bands at 12 k-points, spin-polarised): 52 s on 16 vCPUs (AMD EPYC).", "HSE06 single point (14 atoms, 108 k-points, spin-polarised): 35 s on 16 vCPUs (AMD EPYC).", "Together these used 23 vCPU-minutes."]}}